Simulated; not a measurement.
{"formula": "Cs3YAc2Se6", "space_group": "C2/m", "property": "electric field gradients and quadrupole couplings", "method": {"name": "r²SCAN+rVV10", "program": "dft", "known_error": "In our tests on 74 crystals, 83 quadrupole couplings of various elements lay typically 10% from the measured ones, and within 25% four times in five, though small ones can be far off."}, "notes": ["The gradients are for atoms at rest. Vzz is the tensor's principal value of largest size. A coupling is the size of eQVzz/h, for the isotope's tabulated quadrupole moment Q (Stone, IAEA, INDC(NDS)-0833, 2021). A site's number counts its element's sites in the structure's order.", "We haven't compared a gradient at Ac with measurement, so the known error doesn't cover it.", "The values leave out spin–orbit coupling.", "The remaining notes are on the crystal's structure and ground state.", "The gap in r²SCAN+rVV10 is typically 20 to 30% too narrow, by our tests.", "With spin–orbit coupling a gap in r²SCAN+rVV10 is usually too narrow, so it needn't be nearer the real one than the gap without."], "values": {"sites": {"Cs1": {"Vzz_1e21_V_per_m2": -11.8, "asymmetry": 0.01, "Vzz_axis": "at 39° to its shortest bond (to Se)", "isotope": "133Cs", "quadrupole_coupling_size_MHz": 0.982, "highest_NQR_line_MHz": 0.21}, "Cs2": {"Vzz_1e21_V_per_m2": -11.2, "asymmetry": 0.04, "Vzz_axis": "at 39° to its shortest bond (to Se)", "isotope": "133Cs", "quadrupole_coupling_size_MHz": 0.932, "highest_NQR_line_MHz": 0.2}, "Y": {"Vzz_1e21_V_per_m2": 0.98, "asymmetry": 0.26}, "Ac": {"Vzz_1e21_V_per_m2": 13.0, "asymmetry": 0.04}, "Se1": {"Vzz_1e21_V_per_m2": 3.16, "asymmetry": 0.11}, "Se2": {"Vzz_1e21_V_per_m2": 3.06, "asymmetry": 0.06}}}, "structure": {"cell": {"a": 7.745, "b": 13.41, "c": 8.732, "beta": 107.22}, "sites": [["Cs", "2a", 0, 0, 0], ["Cs", "4g", 0, 0.3299, 0], ["Y", "2d", 0, 0.5, 0.5], ["Ac", "4h", 0, 0.1663, 0.5], ["Se", "4i", 0.2511, 0, 0.6957], ["Se", "8j", 0.2218, 0.3428, 0.6939]], "relaxed_in": "r²SCAN+rVV10", "starting_structure": "a calculated one from the Alexandria database"}, "ground_state": {"method": "r²SCAN+rVV10", "program": "dft", "energy_above_hull_meV_per_atom": 13, "magnetic_order": "none"}, "run_times": {"this_property": ["r²SCAN+rVV10 single point with electric field gradients (12 atoms, 100 k-points): 27 s on 16 vCPUs (Intel Xeon)."]}}